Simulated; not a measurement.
{"formula": "EuMgCdP2", "space_group": "P3m1", "property": "band gap", "method": {"name": "HSE06, without phonons or spin–orbit coupling", "program": "our DFT code", "known_error": "In our tests on three rock-salt chalcogenides of divalent europium, HSE06's gap was 1 to 1.5 eV narrower than the measured one, and we have no test on its other compounds."}, "notes": ["The least direct gap is taken within one spin.", "With divalent europium this gap depends on the code: VASP's is usually about 0.3 eV narrower than our DFT code's.", "HSE06 with spin–orbit coupling isn't set up here for magnets.", "The remaining notes are on the crystal's structure and ground state.", "r²SCAN can make the volume of a compound of divalent Eu 5% too small.", "r²SCAN can choose the wrong magnetic order in a metal."], "caution": "The crystal's structure or ground state is in some doubt; see the notes after the results.", "values": {"band_gap_eV": 1.05, "gap_type": "indirect", "valence_top_at": "Γ", "conduction_bottom_at": "M", "least_direct_gap_eV": 1.38, "least_direct_gap_at": "Γ", "band_gap_with_spin_orbit_eV": null}, "structure": {"cell": {"a": 4.3, "c": 7.088}, "sites": [["Eu", "1a", 0, 0, 0], ["Mg", "1b", "1/3", "2/3", 0.3706], ["Cd", "1c", "2/3", "1/3", 0.6365], ["P", "1b", "1/3", "2/3", 0.7512], ["P", "1c", "2/3", "1/3", 0.2565]], "relaxed_in": "r²SCAN", "starting_structure": "a calculated one from the Open Quantum Materials Database"}, "ground_state": {"method": "r²SCAN", "program": "our DFT code", "energy_above_hull_meV_per_atom": 0, "band_gap_eV": 0.0, "magnetic_order": "ferromagnetic", "kind_of_order_is_decided_in_this_method": false}, "notes_on_the_results": {"notes": ["Both edges belong to the majority spin.", "The structure was relaxed as a metal's, since r²SCAN leaves it no gap.", "The remaining notes are on the crystal's structure and ground state.", "The magnetic order is undecided, since the lowest states are too close to rank with confidence.", "r²SCAN puts europium's filled 4f states too high, which often closes a gap, and then makes its magnetic order unreliable. In that functional the crystal's electrons nearly fill whole bands, so the real one may well be a semiconductor."]}, "run_times": {"this_property": ["Our DFT code, HSE06 single point with band energies (5 atoms, 196 k-points, bands at 6 k-points, spin-polarised): 60 s on 16 vCPUs (Intel Xeon)."]}}